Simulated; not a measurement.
{"formula": "Hg3PaSe2Br6", "space_group": "C2/m", "property": "refractive index and optical absorption", "method": {"name": "r²SCAN+rVV10 by independent particles, moved to HSE06's gap, without excitons, local fields, phonons or spin–orbit coupling", "program": "dft", "known_error": "We have no test on magnets, and in our tests on 54 other crystals with direct gaps over 1.2 eV, it missed the refractive index measured below the gap by 3% on average."}, "notes": ["Spin–orbit coupling, which is left out, narrows the band gap by an estimated 0.07 eV, and may move the onsets by as much.", "The onsets share the error of HSE06's gap. We have no test on such magnets, and in our tests on 44 magnetic insulators of 3d metals HSE06 missed the measured gap by 0.7 eV on average.", "The remaining notes are on the crystal's structure and ground state.", "Few compounds of Pa have been made, so a missing competing phase is likelier than usual.", "r²SCAN+rVV10 can choose the wrong magnetic order, or give one to a crystal that really has none."], "caution": "The crystal's structure or ground state is in some doubt; see the notes after the results.", "values": {"refractive_index_at_long_wavelengths": 2.71, "electronic_permittivity": 7.35, "refractive_index_at_589_nm": 2.79, "refractive_index_at_589_nm_by_polarisation": {"nearly perpendicular to the ab plane": 2.15, "along b": 2.49, "at 5° from a": 3.54}, "birefringence_at_long_wavelengths": 0.799, "birefringence_at_589_nm": 1.394, "abbe_number": null, "onset_of_direct_absorption_at_1_per_μm_eV": 0.83, "onset_above_band_gap_eV": 0.14, "onset_of_direct_absorption_at_10_per_μm_eV": 0.85, "direct_absorption_at_589_nm_per_μm": 1.5, "efficiency_of_an_ideal_solar_cell_0.5_μm_thick_by_direct_absorption_percent": 15.3}, "structure": {"cell": {"a": 17.03, "b": 7.53, "c": 6.859, "beta": 114.5}, "sites": [["Hg", "2a", 0, 0, 0], ["Hg", "4e", 0.25, 0.25, 0], ["Pa", "2d", 0, 0.5, 0.5], ["Se", "4i", 0.1828, 0, 0.1179], ["Br", "4i", 0.4124, 0, 0.0648], ["Br", "8j", 0.107, 0.2466, 0.4702]], "relaxed_in": "r²SCAN+rVV10", "starting_structure": "a calculated one from the Alexandria database"}, "ground_state": {"method": "r²SCAN+rVV10", "program": "dft", "energy_above_hull_meV_per_atom": 75, "magnetic_order": "antiferromagnetic", "kind_of_order_is_decided_in_this_method": false}, "notes_on_the_results": {"notes": ["Every transition is moved up by 0.53 eV, which makes the least direct gap 0.83 eV, as in HSE06. The band gap in HSE06 is 0.69 eV, and without phonons nothing is absorbed between the two.", "The transition across r²SCAN+rVV10's least direct gap is weak: its Kane energy 2|p|²/m is 0.02 eV, as a mean over polarisations. That is summed over the 2 transitions within about 0.03 eV of the lowest. No transition at that point up to 3.0 eV higher has a mean Kane energy of 1 eV. But absorption is strong just above that gap, so the transition across the least direct gap doesn't describe the edge.", "Up to 8 eV, the mean ε₂, smoothed by 0.1 eV, has 6 peaks, of which the lowest in energy and the most prominent are 6.8 at 0.9 eV, 4.5 at 2.4 eV, 4.0 at 3.4 eV and 6.5 at 5.9 eV.", "Light of 589 nm lies above the direct gap, so the index there is the real part of a complex one, which we haven't tested and which can change fast with the wavelength. The mean index doesn't rise from 656 nm to 486, where it is 2.45 and 2.31, so it has no Abbe number.", "Sunlight (AM1.5G) offers 60.9 mA/cm² above the band gap of 0.69 eV, of which a film 500 nm thick on a mirror, with no reflection at its front, absorbs 41.3 by direct transitions. With only the radiative loss of a perfect absorber with that gap, a film's efficiency would be 15.3%. That is as uncertain as the absorption near the edge.", "The shift exceeds the gap that it corrects, so the strength of the absorption near the edge is uncertain. Where that absorption is strong, the index is uncertain too, even at long wavelengths. In a magnet one shift for all transitions is crude, and those within an ion's own shell, which colour many such crystals, are missing. Local fields would lower the index and the absorption most for light polarised perpendicular to its layers. In our tests on four layered semiconductors, that index less the one within the layers was 0.2 to 0.6 too high, so a large birefringence may be half the real one, and a small one many times too small or of the wrong sign. If p, d or f levels of Hg and Pa form a band edge, spin–orbit coupling mixes them, which can brighten a weak or forbidden transition, though not one that parity forbids. r²SCAN+rVV10 misplaces the f levels of Pa, so the transitions from or to them are unreliable.", "The remaining notes are on the crystal's structure and ground state.", "Started from a learned potential's guess instead, DFT relaxes the crystal into another form, with space group C2/m and 31.53 Å³ per atom, which is 17 meV per atom lower, and which the energy above the hull doesn't count.", "The ground state's band edges weren't searched for again with spin–orbit coupling, so its gap with that may be too wide.", "In r²SCAN+rVV10, a gap as narrow as this crystal's is often half the real one, or less."]}, "run_times": {"this_property": ["HSE06 single point with band energies, 3 runs (24 atoms, 12 k-points, spin-polarised): from 15 min (bands at 8 k-points) to 29 min (bands at 14 k-points) on 32 vCPUs (Intel Xeon), summing to 66 min.", "PBEsol+U single point (24 atoms, 4 k-points, spin-polarised): 42 s on 4 vCPUs (Intel Xeon).", "HSE06 single point (24 atoms, 12 k-points, spin-polarised): 6.0 min on 32 vCPUs (Intel Xeon).", "r²SCAN+rVV10 single point with independent-particle optics, 2 runs (24 atoms, 120 k-points, spin-polarised): 3.1 min (1 k-point for the optics, 56 empty bands) and 1.8 h (161 empty bands, k·p interpolation between the k-points) on 16 vCPUs (Intel Xeon).", "Together these used 68 vCPU-hours."]}}